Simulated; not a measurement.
{"formula": "Ca2Pt6AsP", "space_group": "Pmmn", "property": "orbital make-up of the electronic states", "method": {"name": "r²SCAN, with Löwdin's projections of the states", "program": "our DFT code", "known_error": "In our tests on 61 crystals, our DFT code and VASP agreed within 0.05 eV on a centre and 1 point on a share nine times in ten, but another choice of orbitals often changes a share by 10 to 60% of itself, and typically moves a centre by 0.1 eV, or by 0.3 for an early metal's d and 0.7 for a metal's p."}, "notes": ["Our DFT code projects the states on free atoms' orbitals, made orthogonal by Löwdin's method, and our own script averages over energy, so counts and shares are approximate.", "A shell's centre is the mean energy of the middle 80% of its filled states, over all its element's atoms, and its marks are the means around their 10% and 90% points. Its count includes its share of the bonds, so a formally empty shell has one too.", "Energies are from the Fermi level, and states are counted down to −12 eV, or −17 for As 4s, As 4p and P 3p. A shell may have gaps between its marks, so its centre is a mean and needn't be a level. Weight in a distant band can pull a mark far out, and the centre too.", "Densities of states are of both spins, and are converged to about 5%, except beside narrow peaks and in dips. Those at the Fermi level are averaged over about 0.1 eV, so beside a steep edge they take in its tail.", "The rest of the states lies in shells that aren't named, such as most elements' outer s, or in no orbital, as between the atoms. Most metals' empty p shells aren't projected on, so their neighbours' counts and shares take in part of that weight.", "The empty d shell of Ca is projected on for the shares, and not for the counts.", "The d shell of Ca is wide enough to take in part of the neighbours' states, so its weight at the Fermi level can be too high.", "These states are calculated without spin–orbit coupling, which would split Pt 5d."], "structure": {"origin_choice": 2, "cell": {"a": 5.556, "b": 8.403, "c": 8.158}, "sites": [["Ca", "4e", 0.25, 0.5083, 0.2269], ["Pt", "4e", 0.25, 0.0003, 0.6232], ["Pt", "4f", 0.0008, 0.25, 0.4966], ["Pt", "4f", 0.5028, 0.25, 0.0219], ["As", "2a", 0.25, 0.25, 0.7778], ["P", "2b", 0.25, 0.75, 0.751]], "relaxed_in": "r²SCAN", "starting_structure": "a calculated one from the Alexandria database"}, "values": {"filled_shells": {"Pt 5d": {"electrons_per_atom": 9.0, "centre_eV": -3.34, "lower_mark_eV": -5.7, "upper_mark_eV": -1.6}, "As 4s": {"electrons_per_atom": 1.6, "centre_eV": -12.31, "lower_mark_eV": -13.3, "upper_mark_eV": -5.6}, "As 4p": {"electrons_per_atom": 3.7, "centre_eV": -4.7, "lower_mark_eV": -7.4, "upper_mark_eV": -0.9}, "P 3p": {"electrons_per_atom": 3.6, "centre_eV": -5.44, "lower_mark_eV": -7.9, "upper_mark_eV": -1.1}}, "states_at_the_fermi_level_per_eV_per_atom": 0.34, "mean_states_per_eV_per_atom_in_ranges_from_the_fermi_level": {"−1.5 to 0 eV": 0.45, "−0.3 to 0 eV": 0.39, "0 to 0.3 eV": 0.33, "0 to 1.5 eV": 0.32}, "shares_at_the_fermi_level_percent": {"Pt 5d": 50, "As 4p": 11, "Ca 3d": 8, "P 3p": 8, "As 4s": 1, "the rest": 23}, "states_at_the_fermi_level_per_eV_per_atom_of_its_element": {"Ca 3d": 0.13, "Pt 5d": 0.28, "As 4s": 0.033, "As 4p": 0.35, "P 3p": 0.26}}, "ground_state": {"method": "r²SCAN", "program": "our DFT code", "energy_above_hull_meV_per_atom": 58, "magnetic_order": "none"}, "notes_on_the_results": {"notes": ["Within 1.5 eV of the Fermi level the density of states, per eV and atom and averaged over about 0.1 eV, is highest (0.87) at the lower end of that range. Within 1.5 eV of the Fermi level it is lowest (0.28) at +1.30 eV."]}, "run_times": {"this_property": ["Our DFT code, r²SCAN single point with density of states, 2 runs (20 atoms, 175 k-points, 768-point k-mesh for the density of states): 1.9 to 2.6 min each on 16 vCPUs (Intel Xeon).", "Of these, the runs added for the analysis of the shells (methods run: r²SCAN) used 30 vCPU-minutes.", "Of these, the runs added for the analysis of the Fermi level (methods run: r²SCAN) used 42 vCPU-minutes.", "A calculation may also rest on runs that weren't added for it."]}}